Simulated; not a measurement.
{"formula": "ErTaO4", "space_group": "C2/c", "property": "band gap", "method": {"name": "HSE06, without phonons or spin–orbit coupling, but for the values that name the coupling", "program": "our DFT code"}, "notes": ["Real 4f levels can lie within the gap, and absorb light below it.", "Coordinates of k are in the reciprocal axes of the conventional cell.", "The remaining notes are on the crystal's structure and ground state.", "Er is calculated as trivalent, with its 4f electrons held in the core, so their moment and levels are left out. Its PAW file is pslibrary's, regenerated with an added f projector that was set by agreement with VASP.", "The ground state's values with spin–orbit coupling are our DFT code's without it, plus the changes that VASP finds in r²SCAN, since our DFT code can't add it with our PAW files that hold 4f electrons in the core."], "structure": {"cell": {"a": 6.944, "b": 10.861, "c": 5.038, "beta": 130.93}, "sites": [["Er", "4e", 0, 0.1311, 0.25], ["Ta", "4e", 0, 0.603, 0.25], ["O", "8f", 0.1598, 0.289, 0.6605], ["O", "8f", 0.2452, 0.4687, 0.2148]], "relaxed_in": "r²SCAN", "starting_structure": "a calculated one from the Materials Project"}, "values": {"band_gap_eV": 5.75, "gap_type": "indirect", "valence_top_at": "Γ", "conduction_bottom_at": "zone-boundary point k = (0, 1, 0)", "least_direct_gap_eV": 5.91, "least_direct_gap_at": "zone-boundary point k = (0, 1, 0)", "band_gap_with_spin_orbit_eV": 5.71, "least_direct_gap_with_spin_orbit_eV": 5.87}, "ground_state": {"method": "r²SCAN", "program": "our DFT code", "energy_above_hull_meV_per_atom": 0, "band_gap_eV": 4.66, "band_gap_with_spin_orbit_eV": 4.62, "magnetic_order_without_4f_moments": "none"}, "notes_on_the_results": {"notes": ["The gap with spin–orbit coupling is HSE06's, less the 0.04 eV that the coupling takes from the gap in VASP's r²SCAN on this structure. That is only an estimate. The least direct gap with it is estimated in the same way. The coupling can't be added in our DFT code, since our PAW files with 4f electrons in the core are only scalar-relativistic."], "on_the_method": {"known_error": "In our tests on 35 oxides of early transition metals to which it gave over 4 eV, HSE06's gap was always wider than the measured one, mostly an edge of absorption, by 1.0 eV on average."}}, "run_times": {"this_property": ["Our DFT code, HSE06 single point with band energies (12 atoms, 45 k-points, bands at 8 k-points): 88 s on 16 vCPUs (AMD EPYC)."]}}